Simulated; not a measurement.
{"material": "amorphous SiO₂/largely crystalline HfO₂ with an oxide layer of 75% V and 25% Tc", "family": "dipole layers between amorphous silica and largely crystalline hafnia", "design": {"dopant": "Tc", "codopant": "V", "share": 75}, "added_cations_1e14_per_cm2": {"Tc": 1.81, "V": 5.44}, "method": "Learned potentials made this structure. NEP89 quenched the two films, and PET-MAD relaxed them, and then, with every mass set to 25 u, melted the middle of the stack at 5000 K, held it at 3200 K for 4.5 ps, cooled it to 1400 K in 9 ps and then to 100 K, and relaxed it. r²SCAN at 500 eV (PAW, Γ point, dipole correction) then relaxed it for up to 12 steps, towards 0.12 eV/Å. Atoms tagged 0 stayed where the potentials put them, and those tagged 2 moved as one body. The undoped stacks' and crystalline oxides' values were calculated beforehand in the DFT code, with the same PAW files. A threshold shift is the vacuum step of a blank, which is the same stack with a layer of HfO₂, less this stack's. In trials with Tc alone, no chain of bonds joined the silica to the hafnia in 8 of 11 cells. The shift of such a cell is that of two separate faces with the oxide between them, and not of a bonded gate stack.", "check_against_measurements": "This method missed its check: for six elements, differences between mean shifts were 0.32 V off, where 0.25 was allowed and predicting no change gives 0.44. That supports a large change's direction, and not its size. The other quantities are unchecked. No measured shift was compared for Tc. No measured shift was compared for V.", "limits": "There is no silicon channel, gate metal or fixed charge, and the layer was put at the interface by hand. The potentials have no explicit long-range electrostatics. PET-MAD's energies favour large dipoles more than r²SCAN's do, so it probably exaggerates differences between layers. The slab's free faces can set its gap. The melt's height is fixed by an assumed volume for each oxide, which the added thickness mostly repeats.", "note": "This is one small glass. Its step scatters from glass to glass by 0.6 to 1.2 V, depending on the layer, so only the mean of many is a prediction. A state's shares are as the DFT code divides it among the atoms, and another division would give other shares.", "zero_of_the_shifts": "The blank only adds HfO₂ to HfO₂, which should shift nothing, yet its vacuum step lies 0.26 ± 0.05 V from that of the stack with no layer, for an unknown cause. So the zero of these shifts is unsure by about that much, and those from the blank were mostly more negative than the measured ones. This layer's mean shift is negative from the blank and positive from the stack with no layer, so the calculation doesn't show which way it moves a threshold.", "r2SCAN": {"vacuum_step_hafnia_less_silica_eV": -2.271, "slab_gap_eV": 0.989, "highest_filled_state_shares": {"O": 0.94, "Si": 0.0, "Hf": 0.02, "Tc": 0.0, "V": 0.04}, "lowest_empty_state_shares": {"O": 0.47, "Si": 0.0, "Hf": 0.04, "Tc": 0.49, "V": 0.0}, "threshold_shift_V": 0.771, "largest_force_left_eV_per_angstrom": 0.076, "dopants": {"Tc": {"effective_coordination_number": 4.77, "oxygen_bond_angstrom": 1.794, "share_of_its_oxygens_on_Si": 0.0, "share_of_its_oxygens_on_Hf": 0.7}, "V": {"effective_coordination_number": 3.81, "oxygen_bond_angstrom": 1.709, "share_of_its_oxygens_on_Si": 0.04, "share_of_its_oxygens_on_Hf": 0.83}}, "Si_O_Si_bridges": 46, "oxygens_on_one_Si": 4, "O_O_bonds": 0}, "structure_from_the_learned_potentials": {"cell_angstrom": [10.5, 10.5, 31.0], "elements": "O Si O O O O Si O O O Si O O O Si O O Si O Si O Si O O O Si O Si Si O Si Si O O O O Si O O O O O Si O O O O O Si Si Si Si O O O O O O O O Si O O Si Si Si O O Si O Si O O Hf O Hf Hf Hf Hf O Hf O Hf Hf O O Hf O Hf O Hf O Hf O O Hf O O O Hf O Hf O O O O O O O O O O Hf O O O O O O O O O O O Hf Hf Hf O Hf O O Hf O O O O Hf O Hf O Hf O O O O O Tc O O V O O V O O O O O Tc O O O O O O V O V O O O O V V", "tags": "010100001001101001000101011101000010001111011110110101011011111010010011112211221221121212112222111112212221122121222111122212211112121112222121111111111111111111111111111111", "positions_angstrom": [[2.121, 7.28, 5.444], [6.242, 9.297, 10.043], [10.264, 1.556, 8.179], [4.357, 2.667, 13.599], [2.691, 8.242, 7.933], [8.355, 8.876, 6.998], [4.831, 10.38, 6.328], [0.05, 10.174, 6.218], [6.666, 1.597, 12.405], [6.27, 8.581, 8.566], [0.687, 0.964, 6.955], [4.796, 8.946, 10.756], [1.446, 2.459, 10.106], [10.127, 7.461, 5.815], [1.173, 7.889, 11.545], [0.096, 8.623, 8.231], [5.405, 4.219, 6.594], [5.142, 4.807, 10.278], [1.073, 3.748, 7.784], [0.381, 2.865, 8.938], [3.674, 9.359, 5.749], [9.032, 3.324, 11.009], [3.021, 3.514, 5.921], [7.548, 8.711, 10.849], [0.8, 4.905, 5.46], [4.813, 4.182, 14.058], [6.3, 4.65, 13.537], [3.381, 1.367, 13.476], [0.868, 6.426, 6.028], [5.497, 3.179, 10.472], [1.425, 3.586, 6.208], [3.498, 0.993, 8.55], [4.831, 1.484, 5.853], [4.603, 10.494, 7.92], [6.255, 0.455, 10.06], [6.742, 6.724, 6.836], [9.913, 8.779, 6.768], [4.023, 2.496, 8.152], [3.348, 0.579, 10.09], [1.574, 4.233, 12.098], [8.127, 9.426, 13.268], [8.391, 4.464, 11.922], [6.857, 8.356, 7.08], [3.638, 5.148, 10.813], [1.932, 6.758, 12.427], [9.825, 3.846, 9.686], [6.191, 5.667, 11.154], [1.055, 6.288, 7.646], [2.727, 5.358, 12.169], [7.183, 5.424, 12.404], [1.317, 7.613, 8.536], [8.439, 8.275, 12.172], [0.813, 2.128, 5.805], [10.09, 8.178, 11.899], [2.126, 0.716, 7.698], [2.964, 0.734, 14.887], [2.151, 9.204, 11.534], [6.137, 9.443, 6.084], [7.954, 2.352, 10.323], [1.286, 7.242, 10.067], [3.582, 9.939, 11.236], [10.099, 2.502, 11.93], [8.887, 2.638, 17.482], [5.452, 5.758, 7.207], [6.496, 1.887, 10.818], [3.242, 7.932, 6.416], [4.287, 6.706, 6.6], [4.104, 0.202, 12.577], [4.372, 2.923, 6.609], [5.309, 5.519, 8.814], [1.198, 2.717, 11.712], [7.871, 6.854, 12.747], [3.932, 1.858, 21.371], [7.37, 0.599, 13.927], [2.557, 3.403, 23.535], [4.307, 4.817, 24.021], [4.618, 5.65, 19.99], [9.649, 2.985, 21.508], [4.307, 10.064, 24.034], [6.062, 5.929, 23.741], [6.276, 8.38, 21.458], [9.556, 3.4, 23.539], [0.807, 4.815, 24.021], [2.762, 7.953, 21.572], [2.64, 9.147, 17.062], [2.557, 0.677, 23.738], [9.58, 8.444, 21.292], [4.306, 8.691, 25.506], [2.419, 0.677, 16.756], [7.803, 3.442, 25.494], [4.176, 0.296, 20.071], [4.415, 0.532, 17.823], [9.558, 2.149, 25.123], [2.556, 8.651, 23.551], [4.304, 3.445, 25.492], [0.808, 10.063, 24.034], [8.733, 5.213, 15.665], [7.841, 9.664, 21.966], [9.648, 1.485, 19.929], [0.887, 5.615, 19.893], [0.452, 0.789, 16.743], [7.809, 4.815, 24.024], [0.807, 6.249, 25.552], [7.925, 7.105, 21.733], [4.308, 1.006, 25.551], [6.054, 3.405, 23.537], [6.055, 8.652, 23.551], [0.676, 4.546, 21.869], [8.032, 4.682, 21.95], [0.808, 1.005, 25.553], [0.81, 3.444, 25.492], [6.03, 0.67, 15.443], [2.558, 7.396, 25.13], [4.342, 4.368, 21.728], [7.813, 6.249, 25.555], [9.557, 0.672, 23.743], [6.059, 0.678, 23.741], [9.042, 4.024, 19.855], [7.778, 5.576, 18.326], [7.761, 2.237, 21.427], [0.64, 9.932, 21.879], [9.558, 5.927, 23.737], [9.555, 8.649, 23.55], [4.307, 6.25, 25.55], [5.798, 2.821, 21.468], [7.806, 10.063, 24.036], [6.058, 2.153, 25.122], [1.757, 3.836, 19.664], [2.388, 3.213, 21.377], [4.618, 7.159, 21.664], [6.733, 8.255, 17.296], [2.558, 2.154, 25.12], [4.335, 9.755, 21.866], [2.556, 5.929, 23.736], [2.494, 5.287, 16.671], [0.003, 9.551, 19.631], [7.784, 2.369, 19.145], [7.808, 1.004, 25.556], [9.559, 7.395, 25.13], [0.808, 8.69, 25.506], [6.059, 7.398, 25.132], [2.945, 8.962, 19.827], [7.803, 8.689, 25.508], [7.357, 0.403, 17.985], [0.884, 1.919, 21.692], [2.73, 6.128, 20.548], [9.118, 5.847, 17.169], [6.246, 2.622, 17.463], [2.039, 1.719, 12.629], [0.592, 0.447, 20.305], [5.673, 9.312, 19.691], [8.233, 8.632, 19.575], [2.773, 7.998, 18.309], [10.498, 5.089, 17.891], [1.365, 7.138, 18.543], [9.476, 6.487, 20.066], [5.905, 1.5, 19.9], [3.719, 5.195, 13.426], [7.904, 5.625, 20.404], [9.462, 7.478, 16.986], [4.808, 4.24, 15.656], [6.469, 4.135, 20.024], [4.261, 4.345, 18.555], [4.15, 7.036, 18.417], [8.805, 1.453, 14.838], [7.048, 9.178, 18.548], [6.404, 6.666, 20.023], [3.569, 4.158, 16.966], [2.829, 2.6, 16.96], [0.802, 7.34, 21.451], [0.262, 3.199, 15.558], [2.118, 0.836, 19.516], [9.864, 2.047, 16.162], [5.921, 1.066, 17.113]]}, "structure_after_r2SCAN": {"cell_angstrom": [10.5, 10.5, 31.0], "elements": "O Si O O O O Si O O O Si O O O Si O O Si O Si O Si O O O Si O Si Si O Si Si O O O O Si O O O O O Si O O O O O Si Si Si Si O O O O O O O O Si O O Si Si Si O O Si O Si O O Hf O Hf Hf Hf Hf O Hf O Hf Hf O O Hf O Hf O Hf O Hf O O Hf O O O Hf O Hf O O O O O O O O O O Hf O O O O O O O O O O O Hf Hf Hf O Hf O O Hf O O O O Hf O Hf O Hf O O O O O Tc O O V O O V O O O O O Tc O O O O O O V O V O O O O V V", "tags": "010100001001101001000101011101000010001111011110110101011011111010010011112211221221121212112222111112212221122121222111122212211112121112222121111111111111111111111111111111", "positions_angstrom": [[2.121, 7.28, 5.444], [6.273, 9.328, 10.023], [10.264, 1.556, 8.179], [4.43, 2.745, 13.441], [2.691, 8.242, 7.933], [8.355, 8.876, 6.998], [4.831, 10.38, 6.328], [0.05, 10.174, 6.218], [6.766, 1.652, 12.36], [6.27, 8.581, 8.566], [0.687, 0.964, 6.955], [4.844, 8.972, 10.761], [1.447, 2.458, 10.109], [10.127, 7.461, 5.815], [1.221, 7.906, 11.538], [0.096, 8.623, 8.231], [5.405, 4.219, 6.594], [5.164, 4.822, 10.272], [1.073, 3.748, 7.784], [0.381, 2.865, 8.938], [3.674, 9.359, 5.749], [9.063, 3.363, 10.988], [3.021, 3.514, 5.921], [7.597, 8.77, 10.825], [0.8, 4.905, 5.46], [4.878, 4.224, 13.985], [6.362, 4.726, 13.519], [3.455, 1.441, 13.411], [0.868, 6.426, 6.028], [5.521, 3.199, 10.459], [1.425, 3.586, 6.208], [3.498, 0.993, 8.55], [4.831, 1.484, 5.853], [4.603, 10.494, 7.92], [6.287, 0.488, 10.034], [6.742, 6.724, 6.836], [9.913, 8.779, 6.768], [4.023, 2.496, 8.152], [3.366, 0.594, 10.094], [1.62, 4.238, 12.11], [8.231, 9.47, 13.244], [8.436, 4.505, 11.908], [6.857, 8.356, 7.08], [3.677, 5.166, 10.84], [1.957, 6.772, 12.429], [9.864, 3.89, 9.681], [6.234, 5.687, 11.121], [1.055, 6.288, 7.646], [2.757, 5.377, 12.18], [7.233, 5.478, 12.361], [1.317, 7.613, 8.536], [8.498, 8.321, 12.127], [0.813, 2.128, 5.805], [10.138, 8.209, 11.87], [2.126, 0.716, 7.698], [3.158, 0.902, 14.894], [2.203, 9.214, 11.54], [6.137, 9.443, 6.084], [7.99, 2.406, 10.272], [1.32, 7.25, 10.069], [3.623, 9.956, 11.227], [10.112, 2.529, 11.922], [9.224, 2.848, 17.324], [5.452, 5.758, 7.207], [6.54, 1.926, 10.768], [3.242, 7.932, 6.416], [4.287, 6.706, 6.6], [4.151, 0.24, 12.555], [4.372, 2.923, 6.609], [5.309, 5.519, 8.814], [1.219, 2.732, 11.71], [7.91, 6.911, 12.704], [4.255, 2.057, 21.154], [7.584, 0.698, 13.83], [2.918, 3.586, 23.36], [4.668, 5.001, 23.846], [4.986, 5.815, 19.808], [10.049, 3.148, 21.338], [4.668, 10.248, 23.859], [6.422, 6.113, 23.565], [6.613, 8.631, 21.274], [9.917, 3.583, 23.364], [1.168, 4.998, 23.846], [3.09, 8.054, 21.418], [3.02, 9.284, 16.966], [2.918, 0.861, 23.563], [9.937, 8.698, 21.129], [4.667, 8.874, 25.331], [2.637, 0.835, 16.749], [8.164, 3.625, 25.318], [4.526, 0.487, 19.891], [4.705, 0.774, 17.715], [9.919, 2.332, 24.947], [2.917, 8.835, 23.376], [4.664, 3.629, 25.316], [1.169, 10.246, 23.859], [9.061, 5.31, 15.456], [8.19, 9.877, 21.795], [10.007, 1.683, 19.748], [1.209, 5.76, 19.67], [0.666, 0.881, 16.66], [8.17, 4.998, 23.849], [1.168, 6.433, 25.376], [8.297, 7.314, 21.578], [4.669, 1.19, 25.376], [6.415, 3.588, 23.362], [6.416, 8.836, 23.376], [1.018, 4.731, 21.696], [8.362, 4.907, 21.764], [1.169, 1.188, 25.377], [1.171, 3.627, 25.316], [6.256, 0.846, 15.351], [2.918, 7.58, 24.955], [4.718, 4.543, 21.58], [8.174, 6.432, 25.379], [9.918, 0.855, 23.568], [6.42, 0.861, 23.565], [9.419, 4.238, 19.707], [8.092, 5.695, 18.111], [8.13, 2.457, 21.258], [0.96, 10.139, 21.7], [9.919, 6.111, 23.561], [9.916, 8.832, 23.374], [4.668, 6.434, 25.375], [6.155, 2.99, 21.303], [8.167, 10.246, 23.861], [6.418, 2.336, 24.946], [1.988, 3.967, 19.482], [2.769, 3.472, 21.191], [4.987, 7.341, 21.444], [7.086, 8.46, 17.121], [2.919, 2.337, 24.945], [4.767, 9.953, 21.694], [2.917, 6.113, 23.56], [2.787, 5.474, 16.694], [0.354, 9.736, 19.456], [8.136, 2.583, 18.952], [8.168, 1.187, 25.381], [9.92, 7.579, 24.955], [1.168, 8.874, 25.331], [6.42, 7.582, 24.956], [3.291, 9.111, 19.713], [8.164, 8.873, 25.332], [7.683, 0.605, 17.812], [1.297, 2.098, 21.476], [3.063, 6.209, 20.421], [9.425, 5.981, 16.945], [6.596, 2.841, 17.329], [2.058, 1.731, 12.637], [0.943, 0.651, 20.099], [6.002, 9.489, 19.48], [8.558, 8.842, 19.45], [3.133, 8.143, 18.19], [10.818, 5.267, 17.697], [1.691, 7.334, 18.406], [9.774, 6.669, 19.811], [6.272, 1.675, 19.742], [3.755, 5.253, 13.449], [8.267, 5.841, 20.246], [9.714, 7.621, 16.749], [4.912, 4.169, 15.596], [6.835, 4.346, 19.871], [4.532, 4.391, 18.544], [4.522, 7.164, 18.288], [9.036, 1.534, 14.746], [7.406, 9.388, 18.365], [6.809, 6.855, 19.838], [3.765, 4.251, 16.961], [2.897, 2.775, 16.982], [1.109, 7.516, 21.238], [0.568, 3.241, 15.316], [2.447, 0.968, 19.249], [10.146, 2.152, 15.996], [6.217, 1.289, 16.996]]}, "run_times": ["melt and quench of 2 cells with the learned potential PET-MAD, 64 runs (174 atoms): 2,580 to 5,944 s each on 4 vCPUs (AMD EPYC, Intel Xeon).", "r²SCAN relaxation, 127 runs (174 atoms): 127 to 1,290 s each on 16 vCPUs (AMD EPYC, Intel Xeon).", "HSE06 single point, 4 runs (174 atoms): 1,443 to 2,003 s each on 16 vCPUs (Intel Xeon)."]}